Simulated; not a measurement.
{"material": "Os(0001) on MgF₂(110) (rutile structure)", "family": "metal films on oxides and halides", "design": {"metal": "Os(0001)", "substrate": "MgF2(110)"}, "interface": "Os(0001) on MgF₂(110) (rutile structure)", "metal_structure": "hcp", "model": "A clean film on a clean face, at 0 K. It is strained to a common cell with at least six of its atoms to a layer, and never to a smaller one or a multiple of that, even where the two lattices match, so it usually meets the face at many different sites. The work of adhesion is the work to part them, or twice the metal's surface energy if that is less. The contact angle follows from it by the Young–Dupré equation.", "method": "r²SCAN+rVV10 with PAW at 450 eV, in the DFT code. The learned potential PET-MAD searched for the face's reconstruction and the film's placing, and DFT relaxed the lowest that it found, with the ceramic's lower half held and the film's outer layers rigid. There is no dipole correction. Each material's crystal and surface energy, and an insulator's band edges, were calculated once beforehand, and aren't among this design's timed runs.", "check_against_measurements": {"summary": "The work of adhesion was compared with published wetting, mostly read at second hand (Harding 1970, Ogino 1973, Li 1992, Gladkikh 2015, and others). Nearly all is of liquid drops, whose works were divided by 0.78, the median ratio of the liquids' measured tensions to the calculated surface energies. On 46 pairs, changes were 0.73 J/m² off, against 0.84 for predicting none, but changes of substrate alone were no better than predicting none, and Fe, Co and Ni on silica came out about 1 J/m² too low. So the least change is supported only for a change of metal. A single contact angle, fitted to all pairs, does better, at 0.60. Pairs that reacted in the laboratory were left out, though some are allowed here, such as Ti on MgO. The angle was not scored, and the height and the barrier are unchecked. Three pairs that were found later, on Y₂O₃ and BaTiO₃, were missed by 0.4 to 0.6 J/m², and leave those figures nearly as they are. Only 16 of the listed crystals were compared, so the rest are unchecked, as are films of Sb, Bi and compounds.", "properties": {"work of adhesion": {"bar": "missed, with an error in a change of 0.73 J/m² where at most 0.45 was allowed, and 73% of signs right where 80% were needed", "least_change_taken_as_resolved": "0.8 J/m²"}}, "failed": {"a work of adhesion's change between two substrates": "an error in a change of 0.68 J/m², against a bar of 0.45 and 0.60 for predicting no change"}}, "work_of_adhesion_J_per_m2": 0.68, "work_to_part_J_per_m2": 0.68, "work_to_part_before_sides_relax_J_per_m2": 0.91, "work_to_part_by_PET_MAD_J_per_m2": 0.32, "given_back_as_sides_relax_J_per_m2": {"film": 0.04, "ceramic": 0.19}, "contact_angle_degrees": 144, "metal_surface_energy_J_per_m2": 3.64, "ceramic_surface_energy_mean_of_both_faces_J_per_m2": 0.91, "first_layer_above_highest_ceramic_atom_angstrom": 2.2, "first_layer_to_nearest_ceramic_atom": {"Os–F": {"least_angstrom": 2.28, "mean_angstrom": 2.99, "film_atoms": 12, "film_atoms_near_the_least": 4, "near_means_within_angstrom": 0.35}, "Os–Mg": {"least_angstrom": 3.43, "mean_angstrom": 3.63, "film_atoms": 12, "film_atoms_near_the_least": 12, "near_means_within_angstrom": 0.35}}, "in_the_top_angstrom_of_a_cell_of_the_bare_face": "1 F", "area_angstrom2": 79.1, "film_principal_strains": [0.0269, -0.0053], "angle_as_laid_between_film_shortest_in_plane_bond_and_face_shortest_repeat_degrees": 23.2, "k_mesh": [4, 3, 1], "electron_barrier_with_HSE06_edges_eV": 3.25, "ceramic_HSE06_gap_on_its_mesh_eV": 9.54, "barrier_range_over_the_middle_atoms_eV": 1.17, "barrier_definition": "The bulk's HSE06 conduction edge, lined up on the electrostatic potential at the slab's middle atoms, less the slab's r²SCAN+rVV10 Fermi level. The range is the span of those atoms' line-ups. That span is between single sites of a thin, relaxed slab, and isn't the mean's error. In 173 test designs the innermost atoms alone moved the mean by at most about 0.25 eV.", "bulk_HSE06_and_r2SCAN_edges_seconds_on_16_CPUs": 7, "structure_relaxed_by_PET_MAD": {"cell_angstrom": [[-6.511, 3.038, 0.0], [-6.511, -9.115, 0.0], [0.0, 0.0, 28.698]], "elements": ["F", "F", "F", "F", "Mg", "Mg", "Mg", "Mg", "Mg", "Mg", "Mg", "Mg", "F", "F", "F", "F", "F", "F", "F", "F", "F", "F", "F", "F", "F", "F", "F", "F", "Mg", "Mg", "Mg", "Mg", "Mg", "Mg", "Mg", "Mg", "F", "F", "F", "F", "F", "F", "F", "F", "F", "F", "F", "F", "F", "F", "F", "F", "Mg", "Mg", "Mg", "Mg", "Mg", "Mg", "Mg", "Mg", "F", "F", "F", "F", "F", "F", "F", "F", "F", "F", "F", "F", "Os", "Os", "Os", "Os", "Os", "Os", "Os", "Os", "Os", "Os", "Os", "Os", "Os", "Os", "Os", "Os", "Os", "Os", "Os", "Os", "Os", "Os", "Os", "Os", "Os", "Os", "Os", "Os", "Os", "Os", "Os", "Os", "Os", "Os", "Os", "Os", "Os", "Os", "Os", "Os", "Os", "Os", "Os", "Os", "Os", "Os", "Os", "Os"], "positions_angstrom": [[-9.766, -6.081, 5.5], [-9.766, -3.042, 5.5], [-3.255, -0.004, 5.5], [-3.255, -3.042, 5.5], [-9.764, -4.561, 6.635], [-9.764, -1.523, 6.635], [-3.253, 1.515, 6.635], [-3.253, -1.523, 6.635], [-6.509, -6.079, 6.85], [-6.509, -3.041, 6.85], [-6.509, 3.035, 6.85], [-6.509, -0.003, 6.85], [-11.793, -4.56, 6.673], [-5.281, -4.56, 6.673], [-5.281, 1.516, 6.673], [-5.281, -1.522, 6.673], [-7.736, -4.56, 6.669], [-7.736, -1.522, 6.669], [-7.736, -7.598, 6.669], [-1.224, -1.522, 6.669], [-9.764, -6.079, 8.052], [-9.764, -3.04, 8.052], [-3.253, -0.002, 8.052], [-3.253, -3.04, 8.052], [-6.511, -6.077, 8.766], [-6.511, -3.039, 8.766], [-6.511, 3.038, 8.766], [-6.511, -0.0, 8.766], [-6.511, -4.557, 10.04], [-6.511, -1.519, 10.04], [-6.511, -7.596, 10.04], [-6.511, 1.519, 10.04], [-9.767, -6.076, 10.04], [-9.767, -3.038, 10.04], [-3.256, -0.0, 10.04], [-3.256, -3.038, 10.04], [-8.483, -4.557, 10.04], [-8.483, -1.519, 10.04], [-8.483, -7.596, 10.04], [-1.971, -1.519, 10.04], [-11.052, -4.557, 10.04], [-4.54, -4.557, 10.04], [-4.54, 1.519, 10.04], [-4.54, -1.519, 10.04], [-6.5, -6.077, 11.367], [-6.514, -3.04, 11.372], [-6.512, 3.037, 11.353], [-6.528, -0.002, 11.367], [-9.771, -6.086, 12.006], [-9.758, -3.033, 12.026], [-3.25, 0.006, 12.002], [-3.267, -3.048, 12.024], [-9.747, -4.589, 13.286], [-9.773, -1.518, 13.358], [-3.256, 1.513, 13.282], [-3.282, -1.491, 13.277], [-6.5, -6.091, 13.341], [-6.516, -3.039, 13.358], [-6.513, 3.034, 13.331], [-6.527, 0.01, 13.343], [-11.744, -4.591, 13.368], [-5.242, -4.553, 13.425], [-5.255, 1.54, 13.337], [-5.274, -1.52, 13.349], [-7.756, -4.56, 13.362], [-7.79, -1.524, 13.43], [-7.766, -7.625, 13.342], [-1.281, -1.493, 13.365], [-9.56, -6.135, 14.501], [-9.829, -3.128, 14.514], [-3.452, 0.037, 14.502], [-3.218, -2.94, 14.514], [-11.195, -1.391, 16.818], [-7.32, -4.163, 16.781], [-12.79, -3.69, 16.769], [-10.072, -3.867, 16.784], [-8.992, -6.429, 16.742], [-14.362, -5.938, 16.777], [-11.736, -6.208, 16.781], [-10.608, -8.759, 16.747], [-16.04, -8.307, 16.779], [-13.31, -8.454, 16.76], [-12.267, -11.01, 16.774], [-8.397, -1.668, 16.819], [-5.922, -3.482, 18.874], [-8.627, -3.246, 18.874], [-7.551, -5.781, 18.851], [-11.352, -2.984, 18.872], [-10.253, -5.502, 18.847], [-9.175, -8.034, 18.84], [-12.973, -5.274, 18.866], [-11.877, -7.807, 18.85], [-10.793, -10.328, 18.848], [-14.604, -7.541, 18.854], [-13.504, -10.06, 18.866], [-9.715, -0.711, 18.878], [-11.158, -1.387, 21.042], [-7.359, -4.172, 21.042], [-12.785, -3.665, 21.042], [-10.072, -3.919, 21.042], [-8.987, -6.45, 21.042], [-14.413, -5.944, 21.042], [-11.7, -6.197, 21.042], [-10.615, -8.729, 21.042], [-16.041, -8.223, 21.042], [-13.328, -8.476, 21.042], [-12.243, -11.008, 21.042], [-8.444, -1.64, 21.042], [-5.912, -3.497, 23.198], [-8.625, -3.243, 23.198], [-7.54, -5.775, 23.198], [-11.338, -2.99, 23.198], [-10.253, -5.522, 23.198], [-9.168, -8.054, 23.198], [-12.966, -5.269, 23.198], [-11.881, -7.801, 23.198], [-10.796, -10.332, 23.198], [-14.594, -7.548, 23.198], [-13.509, -10.079, 23.198], [-9.711, -0.712, 23.198]]}, "structure_relaxed_by_DFT": {"cell_angstrom": [[-6.511, 3.038, 0.0], [-6.511, -9.115, 0.0], [0.0, 0.0, 28.698]], "elements": ["F", "F", "F", "F", "Mg", "Mg", "Mg", "Mg", "Mg", "Mg", "Mg", "Mg", "F", "F", "F", "F", "F", "F", "F", "F", "F", "F", "F", "F", "F", "F", "F", "F", "Mg", "Mg", "Mg", "Mg", "Mg", "Mg", "Mg", "Mg", "F", "F", "F", "F", "F", "F", "F", "F", "F", "F", "F", "F", "F", "F", "F", "F", "Mg", "Mg", "Mg", "Mg", "Mg", "Mg", "Mg", "Mg", "F", "F", "F", "F", "F", "F", "F", "F", "F", "F", "F", "F", "Os", "Os", "Os", "Os", "Os", "Os", "Os", "Os", "Os", "Os", "Os", "Os", "Os", "Os", "Os", "Os", "Os", "Os", "Os", "Os", "Os", "Os", "Os", "Os", "Os", "Os", "Os", "Os", "Os", "Os", "Os", "Os", "Os", "Os", "Os", "Os", "Os", "Os", "Os", "Os", "Os", "Os", "Os", "Os", "Os", "Os", "Os", "Os"], "positions_angstrom": [[-9.766, -6.081, 5.5], [-9.766, -3.042, 5.5], [-3.255, -0.004, 5.5], [-3.255, -3.042, 5.5], [-9.764, -4.561, 6.635], [-9.764, -1.523, 6.635], [-3.253, 1.515, 6.635], [-3.253, -1.523, 6.635], [-6.509, -6.079, 6.85], [-6.509, -3.041, 6.85], [-6.509, 3.035, 6.85], [-6.509, -0.003, 6.85], [-11.793, -4.56, 6.673], [-5.281, -4.56, 6.673], [-5.281, 1.516, 6.673], [-5.281, -1.522, 6.673], [-7.736, -4.56, 6.669], [-7.736, -1.522, 6.669], [-7.736, -7.598, 6.669], [-1.224, -1.522, 6.669], [-9.764, -6.079, 8.052], [-9.764, -3.04, 8.052], [-3.253, -0.002, 8.052], [-3.253, -3.04, 8.052], [-6.511, -6.077, 8.766], [-6.511, -3.039, 8.766], [-6.511, 3.038, 8.766], [-6.511, -0.0, 8.766], [-6.511, -4.557, 10.04], [-6.511, -1.519, 10.04], [-6.511, -7.596, 10.04], [-6.511, 1.519, 10.04], [-9.767, -6.076, 10.04], [-9.767, -3.038, 10.04], [-3.256, 0.0, 10.04], [-3.256, -3.038, 10.04], [-8.483, -4.557, 10.04], [-8.483, -1.519, 10.04], [-8.483, -7.596, 10.04], [-1.971, -1.519, 10.04], [-11.052, -4.557, 10.04], [-4.54, -4.557, 10.04], [-4.54, 1.519, 10.04], [-4.54, -1.519, 10.04], [-6.501, -6.075, 11.347], [-6.514, -3.038, 11.341], [-6.512, 3.038, 11.322], [-6.524, -0.001, 11.348], [-9.773, -6.085, 11.989], [-9.757, -3.03, 12.014], [-3.256, 0.008, 11.987], [-3.271, -3.046, 12.013], [-9.744, -4.593, 13.266], [-9.773, -1.517, 13.347], [-3.257, 1.516, 13.259], [-3.287, -1.483, 13.261], [-6.498, -6.091, 13.347], [-6.518, -3.037, 13.328], [-6.514, 3.037, 13.301], [-6.531, 0.014, 13.351], [-11.738, -4.591, 13.307], [-5.232, -4.55, 13.362], [-5.252, 1.545, 13.286], [-5.273, -1.519, 13.305], [-7.76, -4.558, 13.308], [-7.802, -1.524, 13.363], [-7.774, -7.624, 13.279], [-1.29, -1.487, 13.306], [-9.547, -6.14, 14.506], [-9.841, -3.15, 14.527], [-3.471, 0.052, 14.509], [-3.206, -2.916, 14.526], [-11.199, -1.38, 16.767], [-7.307, -4.176, 16.729], [-12.805, -3.692, 16.718], [-10.075, -3.848, 16.738], [-8.998, -6.419, 16.704], [-14.357, -5.923, 16.731], [-11.749, -6.21, 16.735], [-10.604, -8.762, 16.707], [-16.046, -8.314, 16.734], [-13.307, -8.459, 16.711], [-12.287, -10.998, 16.724], [-8.399, -1.672, 16.767], [-5.925, -3.484, 18.804], [-8.63, -3.251, 18.812], [-7.549, -5.787, 18.79], [-11.358, -2.987, 18.8], [-10.257, -5.503, 18.786], [-9.176, -8.038, 18.784], [-12.975, -5.277, 18.794], [-11.882, -7.812, 18.783], [-10.797, -10.331, 18.786], [-14.602, -7.542, 18.79], [-13.509, -10.063, 18.802], [-9.713, -0.712, 18.814], [-11.159, -1.393, 20.931], [-7.361, -4.178, 20.931], [-12.787, -3.671, 20.931], [-10.074, -3.924, 20.931], [-8.989, -6.456, 20.931], [-14.415, -5.95, 20.931], [-11.702, -6.203, 20.931], [-10.617, -8.735, 20.931], [-16.043, -8.229, 20.931], [-13.33, -8.482, 20.931], [-12.244, -11.014, 20.931], [-8.446, -1.646, 20.931], [-5.914, -3.502, 23.086], [-8.627, -3.249, 23.086], [-7.542, -5.781, 23.086], [-11.34, -2.996, 23.086], [-10.255, -5.528, 23.086], [-9.17, -8.06, 23.086], [-12.968, -5.275, 23.086], [-11.883, -7.807, 23.086], [-10.798, -10.338, 23.086], [-14.596, -7.553, 23.086], [-13.511, -10.085, 23.086], [-9.712, -0.718, 23.086]]}, "run_times": ["search of a film's placings with PET-MAD (120 atoms): 106 s on 16 vCPUs (AMD EPYC).", "r²SCAN+rVV10 relaxation of a slab, 5 runs (48 to 120 atoms): 42 to 416 s each on 16 vCPUs (AMD EPYC, Intel Xeon).", "r²SCAN+rVV10 levels of a slab (120 atoms): 101 s on 16 vCPUs (AMD EPYC)."]}